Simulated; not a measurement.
{"formula": "GaSe2", "space_group": "P-1", "property": "band gap under pressure", "method": {"name": "r²SCAN+rVV10, from cells of slightly less and more volume with the shape and atoms relaxed, at 0 K", "program": "dft", "known_error": "In our tests of r²SCAN on nine mostly stiff crystals without moments, the gap's dE/d ln V was on average 1.0 eV from the measured one and its dE/dP 7 meV per GPa, though a soft crystal's error per GPa can be many times that."}, "notes": ["Its molecules, chains or layers are only weakly bound to one another, so the modulus, and any slope per GPa, is rough."], "caution": "The crystal's structure or ground state is in some doubt; see the notes after the results.", "values": {"gap_slope_with_pressure_meV_per_GPa": 85.9, "gap_slope_with_log_volume_eV": -1.46, "least_direct_gap_slope_with_log_volume_eV": -1.9, "hydrostatic_bulk_modulus_GPa": 17.0}, "structure": {"cell": {"a": 3.841, "b": 6.063, "c": 6.974, "alpha": 71.7, "beta": 86.9, "gamma": 84.01}, "sites": [["Ga", "2i", 0.2142, 0.1359, 0.1177], ["Se", "2i", 0.0925, 0.1928, 0.4316], ["Se", "2i", 0.2927, 0.7246, 0.1118]], "relaxed_in": "r²SCAN+rVV10", "starting_structure": "a calculated one from the Alexandria database"}, "ground_state": {"method": "r²SCAN+rVV10", "program": "dft", "energy_above_hull_meV_per_atom": 99, "band_gap_eV": 0.84, "magnetic_order": "none"}, "notes_on_the_results": {"notes": ["With 2% less and more volume (steps of 0.02 in ln V), and the shape and atoms relaxed, the pressure changes by +0.37 and −0.31 GPa, which is a bulk modulus of 17.0 GPa. Each 1% of volume changes a by 0.12%, b by 0.35% and c by 0.50%, and the angles too.", "The r²SCAN+rVV10 gap changes by +30 meV when squeezed and by −29 meV when stretched, so dE/d ln V is −1.46 eV and dE/dP is 85.9 meV per GPa.", "The least direct gap changes by +38 meV when squeezed and by −38 meV when stretched, so its dE/d ln V is −1.90 eV and its dE/dP is 112.3 meV per GPa.", "The remaining notes are on the crystal's structure and ground state.", "At its size, the gap in r²SCAN+rVV10 is typically 20 to 40% too narrow, by our tests, and can be under half the real one."]}, "run_times": {"this_property": ["r²SCAN+rVV10 relaxation in a fixed cell, 11 runs (6 atoms, 288 k-points): from 9 s (1 step) to 21 s (5 steps) on 16 vCPUs (AMD EPYC), summing to 3.0 min.", "r²SCAN+rVV10 single point with band energies, 3 runs (6 atoms, 140 k-points, bands at 115 k-points): 7 to 8 s each on 16 vCPUs (AMD EPYC), summing to 23 s.", "Together these used 54 vCPU-minutes."]}}